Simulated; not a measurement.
{"formula": "Fr2PuO2Br4", "space_group": "P2_1/c", "property": "electric field gradients and quadrupole couplings", "method": {"name": "r²SCAN+U (U = 1 eV on Pu)", "program": "dft", "known_error": "In our tests on 74 crystals, none a known magnet or with a U, 83 quadrupole couplings lay typically 10% from the measured ones, but small ones can be far off, and in four salts with nearly degenerate d orbitals Fe's Mössbauer splittings were mostly 1.6 to 3 times too large."}, "notes": ["The gradients are for atoms at rest. Vzz is the tensor's principal value of largest size. A coupling is the size of eQVzz/h, for the isotope's tabulated quadrupole moment Q (Stone, IAEA, INDC(NDS)-0833, 2021). A site's number counts its element's sites in the structure's order.", "Spin–orbit coupling is left out, which can move the gradients at and beside Pu. In our tests it moved some heavy elements' by next to nothing, and Bi's in Bi₂Se₃ by over half.", "We haven't compared a gradient at Fr with measurement, so the known error doesn't cover it.", "The gradients are those of the magnetic state, whose order, uneven filling of the orbitals or slight distortion can give a site a gradient or an asymmetry that the structure's symmetry forbids. Where it makes a site's atoms differ, the largest is given. An NQR line leaves out the hyperfine field of that order, which would split it.", "The remaining notes are on the crystal's structure and ground state.", "Nearly all the compounds of Fr from which the hull is built are copies of like elements' compounds, so a missing competing phase is likelier than usual.", "r²SCAN+U can choose the wrong magnetic order, or give one to a crystal that really has none."], "caution": "Some of these results are doubtful; see the notes after them.", "values": {"sites": {"Fr": {"Vzz_1e21_V_per_m2": 3.8, "asymmetry": 0.95}, "Pu": {"Vzz_1e21_V_per_m2": null}, "O": {"Vzz_1e21_V_per_m2": 2.84, "asymmetry": 0.15, "isotope": "17O", "quadrupole_coupling_size_MHz": 1.76, "highest_NQR_line_MHz": 0.525}, "Br1": {"Vzz_1e21_V_per_m2": 13.3, "asymmetry": 0.46, "Vzz_axis": "towards a neighbouring Pu", "isotope": "79Br", "quadrupole_coupling_size_MHz": 99.2, "highest_NQR_line_MHz": 51.3}, "Br2": {"Vzz_1e21_V_per_m2": 14.5, "asymmetry": 0.66, "Vzz_axis": "towards a neighbouring Pu", "isotope": "79Br", "quadrupole_coupling_size_MHz": 108, "highest_NQR_line_MHz": 57.9}}}, "structure": {"cell": {"a": 6.521, "b": 9.986, "c": 10.248, "beta": 105.07}, "sites": [["Fr", "4e", 0.3176, 0.1139, 0.6577], ["Pu", "2a", 0, 0, 0], ["O", "4e", 0.1968, 0.0993, 0.9631], ["Br", "4e", 0.1596, 0.0603, 0.278], ["Br", "4e", 0.2581, 0.7316, 0.5275]], "relaxed_in": "r²SCAN+U (U = 1 eV on Pu)", "starting_structure": "a guess, made by putting other elements into another crystal's structure, with its cell estimated from like compounds, by learned potentials and a fit to DFT's volumes"}, "ground_state": {"method": "r²SCAN+U", "program": "dft", "energy_above_hull_meV_per_atom": 89, "magnetic_order": "ferromagnetic", "kind_of_order_is_decided_in_this_method": false}, "notes_on_the_results": {"notes": ["In 10²¹ V/m², Vzz comes out as +114 (asymmetry 0.03) at Pu. That isn't given as a value, since the f shell may be partly filled, and this calculation can't be relied on for which of its orbitals are filled.", "By Löwdin's projections, Br1's p orbital along the axis of Vzz holds 1.74 electrons, and the two across it 1.87 each on average; Br2's p orbital along the axis of Vzz holds 1.73 electrons, and the two across it 1.87 each on average. These counts move charge from anions to cations, so they compare only between sites with like neighbours, and to about 0.03 electron. In our tests an imbalance of under 0.2 electron followed the gradient poorly.", "Where the asymmetry is near 1, Vzz's sign and axis say little.", "The remaining notes are on the crystal's structure and ground state.", "The ground state's moments on plutonium are the spins alone, without the orbital moments that spin–orbit coupling brings. The real moments on plutonium, and their order, may be quite different, or they may vanish.", "The magnetic order is undecided, since the lowest states are too close to rank with confidence.", "The electrons with a U may settle in several states, and this is the lowest that a search found in this cell."]}, "run_times": {"this_property": ["r²SCAN+U single point with electric field gradients (18 atoms, 60 k-points, spin-polarised): 51 s on 16 vCPUs (Intel Xeon).", "r²SCAN+U single point (18 atoms, 60 k-points, spin-polarised): 56 s on 16 vCPUs (Intel Xeon).", "Together these used 29 vCPU-minutes."]}}